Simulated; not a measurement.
{"formula": "Sr2ZnPtO6", "space_group": "P2_1/c", "property": "Bader charges", "method": {"name": "r²SCAN, with Bader's analysis of the density", "program": "our DFT code", "known_error": "In our tests on over 100 crystals, our DFT code's and VASP's mean charges of an element differed by 0.01 e in the median, and by about 0.3 e at most, in perchlorates, where our DFT code's match a calculation with all the electrons."}, "notes": ["A Bader charge is not an oxidation state: in a salt it's usually smaller, and in an alloy it also counts how the atoms share the space.", "Our own script averages the atoms' charges, and gives any maximum of the density on a bond between two like atoms of a non-metal or metalloid to those atoms.", "Electrons between the atoms, as in an electride, count as an atom's unless the density has a maximum there.", "The values leave out spin–orbit coupling.", "The remaining notes are on the crystal's structure and ground state.", "Without a U, r²SCAN can turn an insulating oxide or halide with moments into a metal.", "The magnetic orders were compared without spin–orbit coupling, which is strong on Pt, and can change which is lowest.", "r²SCAN can give a metal moments that are too large, or that the real one lacks, and can choose the wrong order."], "caution": "The crystal's structure or ground state is in some doubt; see the notes after the results.", "values": {"mean_charges_e": {"Sr": 1.64, "Zn": 1.44, "Pt": 1.92, "O": -1.11}, "mean_basin_volumes_Å3": {"Sr": 15.7, "Zn": 8.1, "Pt": 11.0, "O": 12.3}}, "structure": {"cell": {"a": 5.627, "b": 5.583, "c": 9.7, "beta": 125.39}, "sites": [["Sr", "4e", 0.2529, 0.0233, 0.7496], ["Zn", "2a", 0, 0, 0], ["Pt", "2d", 0.5, 0, 0.5], ["O", "4e", 0.1989, 0.0047, 0.2564], ["O", "4e", 0.2597, 0.716, 0.0303], ["O", "4e", 0.3154, 0.2272, 0.0295]], "relaxed_in": "r²SCAN", "starting_structure": "a calculated one from the Alexandria database"}, "ground_state": {"method": "r²SCAN", "program": "our DFT code", "energy_above_hull_meV_per_atom": 32, "magnetic_order": "ferromagnetic"}, "notes_on_the_results": {"notes": ["The remaining notes are on the crystal's structure and ground state.", "Spin–orbit coupling takes the ground state's density of states at the Fermi level from 0.38 to 0.25 per eV per atom.", "By the formula's charges, its Pt has four 5d electrons, and in an octahedron spin–orbit coupling usually leaves such an ion with no moment (J = 0). So the real crystal may well have no moments on Pt, and no order of them. In our tests K₂OsBr₆ and Ba₂YIrO₆ kept their moments even with the coupling, though both are really non-magnetic (Warzanowski et al., doi:10.1103/PhysRevB.108.125120, 2023; and Hammerath et al., arXiv:1707.06027, 2017)."]}, "run_times": {"this_property": ["Our DFT code, r²SCAN single point with Bader charges (20 atoms, 400 k-points, spin-polarised): 70 s on 16 vCPUs (AMD EPYC)."]}}